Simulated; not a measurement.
{"formula": "ZnBeTe2", "space_group": "Pmn2_1", "property": "point defect", "of": {"defect": "Li on Zn's site"}, "method": {"name": "r²SCAN+rVV10 supercell at one k-point, searched from several starting structures in PBEsol, corrected for its size, and set against HSE06's band edges", "program": "VASP 6.6.1, with our DFT code for the band edges and the permittivity, and pydefect 0.10.1 for the correction", "known_error": "Twenty-four acceptors' levels were 0.26 eV from measured ones on average, and mostly too deep; formation energies were 0.5 eV off for Schottky and Frenkel pairs, nearly all in halides, and a like calculation of neutral oxygen vacancies was 0.8 eV off."}, "notes": ["Charges from +1 to −1 were calculated, in a supercell of 48 atoms whose images lie 10.2 Å apart. There, at one mean-value k-point, away from Γ, VASP relaxed eight defect structures with PBEsol, and then, with r²SCAN+rVV10, the best at each charge that the defect held. A relaxation stops, often at its first step in the second functional, once it is predicted to gain under 4 meV more in the first or 8 meV in the second, and that gain is counted. One that runs out of steps may have up to 50 meV left. The size correction (after Kumagai and Oba) uses a static permittivity of 9.2 to 9.4 by axis.", "The remaining notes are on the crystal's structure and ground state.", "The gap in r²SCAN+rVV10 is typically 20 to 30% too narrow, by our tests.", "With spin–orbit coupling a gap in r²SCAN+rVV10 is usually too narrow, so it needn't be nearer the real one than the gap without."], "caution": "Some of these results are doubtful; see the notes after them.", "structure": {"cell": {"a": 4.134, "b": 8.298, "c": 5.859}, "sites": [["Zn", "2a", 0, 0.1342, 0], ["Be", "2a", 0, 0.6169, 0.0014], ["Te", "2a", 0, 0.3887, 0.2672], ["Te", "2a", 0, 0.8625, 0.229]], "relaxed_in": "r²SCAN+rVV10", "starting_structure": "a calculated one from the Alexandria database"}, "values": {"host_band_gap_eV": 2.63, "stable_charges": [0, -1], "transition_levels": [{"charges": "0/-1", "above_valence_band_eV": 0.06, "below_conduction_band_eV": 2.56, "kind": "shallow acceptor"}], "formation_energy_with_fermi_level_at_valence_band_top_eV": {"0": 0.94, "-1": 1.0}, "formation_energy_with_fermi_level_in_mid_gap_eV": -0.31, "growth_for_these_energies": {"favours_the_defect": "most", "chemical_potentials_from_elements_at_0_K_eV": {"Li": -1.77, "Zn": -1.07}, "in_equilibrium_with": ["the phases into which the crystal would decompose, in its place", "elemental Te", "solid ZnTe from the Materials Project", "solid Li₂Te from the Materials Project"]}}, "ground_state": {"method": "r²SCAN+rVV10", "program": "our DFT code", "energy_above_hull_meV_per_atom": 13, "magnetic_order": "none"}, "notes_on_the_results": {"notes": ["Aligned by the mean electrostatic potential, HSE06's valence-band top lies 0.27 eV below r²SCAN+rVV10's, and its conduction-band bottom 0.17 eV above r²SCAN+rVV10's, whose gap is 2.19 eV with the supercell's settings. These values leave out spin–orbit coupling, which narrows the ground state's gap by 0.25 eV. Unless it is said below, a deep level stays put while those edges move, so its depth changes by that edge's shift.", "The level (0/−1) is shallow: no deeper state of its hole was found by a search that began in PBEsol, and a hydrogen-like model with a calculated band mass of 0.4 free-electron masses binds it by roughly 0.063 eV.", "At a charge of −1, it has 4 Te at 2.63 Å, where Zn had 4 Te at 2.62 Å.", "These energies put the crystal 13 meV per atom above its competing phases of other formulas, which is within the functional's error, so it is taken as level with them, which narrows the chemical potentials' range or fixes them.", "With the Fermi level less than 1.62 eV below the conduction-band bottom its energy is below zero, so it would form until it had pushed the Fermi level back.", "Only the nearest neighbours are listed, so longer bonds may be left out. HSE06 often makes so wide a gap too narrow, by a few tenths of an eV or, in the widest, by over 2 eV, so levels may lie further from one edge or both than is given, and one just inside the true gap may be missed. The edges' error also passes into the formation energies of charged states, and of those with a shallow or localised carrier."]}, "run_times": {"this_property": ["Our DFT code, r²SCAN single point, 2 runs (8 atoms): 7 s (48 k-points) and 15 s (210 k-points) on 4 vCPUs (AMD EPYC).", "Our DFT code, r²SCAN single point with band energies, 2 runs (8 atoms, 48 k-points): 13 s (bands at 18 k-points) and 26 s (bands at 87 k-points) on 4 vCPUs (AMD EPYC).", "Our DFT code, HSE06 single point with band energies (8 atoms, 64 k-points, bands at 1 k-point): 46 s on 16 vCPUs (Intel Xeon).", "Our DFT code, r²SCAN single point with band energies (8 atoms, 108 k-points, bands at 4 k-points): 11 s on 4 vCPUs (Intel Xeon).", "Our DFT code, r²SCAN DFPT Γ-point phonons, permittivity and Born charges with their ground state (8 atoms, 80 k-points, 350-point k-mesh for the density and further k-points of its own for the field's response): 74 s on 16 vCPUs (Intel Xeon).", "pydefect, finite-size charge corrections, 7 runs: 1 to 3 s each on 4 vCPUs (AMD EPYC), summing to 11 s.", "Its runs, timed or not, include those on the perfect crystal, and any on an element, but not those behind its hull of competing phases."]}}